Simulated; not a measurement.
{"subject": "Segregation of Sn in place of Ti to the (131) twin boundary of TiSi2 (C54)", "series": ["Guests in place of Ti at the (131) twin boundary of TiSi2 (C54), in which the guest changes", "Sn in place of Ti at the grain boundaries of TiSi2 (C54), in which the boundary changes"], "method": "Plane-wave PAW r²SCAN, at a cutoff of 360 eV, with no spin–orbit coupling, zero-point energy or entropy. The periodic cell has 144 sites and one guest for every 0.73 nm² of the boundary, 8.3 Å from its images. Its size is fixed, and its second boundary, whose atoms are held, is 13.7 Å away. The learned potential PET-MAD proposed forms at the boundary from 48 starts. r²SCAN relaxed 6 of those forms, mostly the likeliest to be lowest. The perfect crystal, in a cell of 96 sites, was searched likewise. Throughout, the perfect crystal included, the guest replaces one Ti atom. It may prefer another sort of site, which isn't compared here. A guest beside a vacancy wasn't tried, and a large one may lie lower there. Relaxations ran to 0.015 eV/Å, looser than the program's default, on 5 k-points with a Gaussian smearing of 0.25 eV. Each energy is a single point on 27 k-points, at a smearing of 0.15 eV, with a search for lower electronic states, extrapolated to no smearing. In those the program solves a few k-points and interpolates to the rest, which isn't its default, and the search's trials take a coarser mesh. The other cells' meshes are about as dense. The other methods are such single points on r²SCAN's lowest structures, scaled to their own volume of TiSi2: PBEsol (330 eV, lengths × 0.996) and RPBE (330 eV, lengths × 1.0114). Neighbours are an element's atoms up to 1.25 times as far as its nearest. A segregation energy is a form's energy less that of the guest's lowest form in the perfect crystal, so a negative one means that the boundary binds it. The perfect crystal's lowest form was also relaxed in r²SCAN in a cell of 384 sites. That changes its lowest energy by -0.11 eV in r²SCAN, and the segregation energies count from there. PBEsol and RPBE take r²SCAN's change. Whether the guest would dissolve or precipitate isn't tested.", "known_errors": "In our tests on 6 cases in conducting compounds, twice the area moved the lowest segregation energy by 0.03 eV on average (3% of the mean size, and at most 0.05 eV), and the change in the work of separation by 0.02 eV on average (2% of the mean size, and at most 0.03 eV). Harder searches on other potentials found a form over 0.05 eV lower, in the bulk or at the boundary, in 1 of 20 random cases, and on the faces in 1 of 20. The wider cells were of NiAl, RuAl and TiN, the searches were in those, ZrN and TaN, and neither had a silicide or an antisite. ", "lab_check": "Too few measurements could be compared to pass or fail our segregation energies in conducting compounds. Against the only one, a loosely measured free energy in NiAl, r²SCAN bound the guest too strongly, by 438% of the measured size.", "clean_boundary": {"method": "r²SCAN", "crystal": "C54", "disorientation_deg": 66.71, "energy_J_m2": 0.543, "excess_volume_A": -0.03, "work_of_separation_J_m2": 3.09, "roomiest_hole_radius_A": 1.89, "roomiest_hole_radius_in_the_bulk_A": 1.74, "repeat_in_coincidence_cells": 1, "found_by": "A search of 1,175 trials on interatomic potentials, ranked by the learned PET-MAD, varied the grains' slide, the boundary's number of atoms and its repeat, at the crystal's composition. r²SCAN relaxed the lowest candidates, and this is the lowest of those that ended soundly, or the simplest that ties with it."}, "in_the_perfect_crystal": [{"form": "in place of Ti", "r²SCAN": {"site_without_the_guest": {"neighbours": "10 Si at a mean 2.67 Å and 4 Ti at a mean 3.19 Å", "Voronoi_volume_A3": 14.0}, "guest_to_neighbours_A": {"Si": [2.74, 2.74, 2.74, 2.74, 2.96, 2.96, 2.96, 2.96, 3.01, 3.01], "Ti": [3.17, 3.18, 3.18, 3.18]}, "guest_Voronoi_volume_A3": 17.0, "largest_move_of_the_host_A": 0.23, "guest_Bader_charge_e": 0.22}}], "at_the_boundary": [{"form": "in place of Ti, 1.0 Å from the plane", "such_places_per_nm2": 2.74, "r²SCAN": {"site_without_the_guest": {"neighbours": "9 Si at a mean 2.63 Å and 5 Ti at a mean 3.28 Å", "Voronoi_volume_A3": 14.2}, "guest_off_that_site_A": 0.44, "guest_to_neighbours_A": {"Si": [2.64, 2.7, 2.73, 2.8, 2.86, 2.87, 2.87, 2.94, 2.99], "Ti": [2.96, 2.98, 3.06, 3.36]}, "guest_Voronoi_volume_A3": 16.4, "largest_move_of_the_host_A": 0.65, "guest_Bader_charge_e": 0.16, "segregation_energy_eV": -0.48}}, {"form": "in place of Ti, 1.8 Å from the plane (the roomiest site)", "such_places_per_nm2": 2.74, "r²SCAN": {"site_without_the_guest": {"neighbours": "10 Si at a mean 2.68 Å and 4 Ti at a mean 3.33 Å", "Voronoi_volume_A3": 14.3}, "guest_to_neighbours_A": {"Si": [2.62, 2.63, 2.78, 2.82, 2.84, 2.85, 2.91, 2.94, 3.01, 3.01], "Ti": [2.99, 3.1, 3.12]}, "guest_Voronoi_volume_A3": 16.3, "largest_move_of_the_host_A": 0.41, "guest_Bader_charge_e": 0.21, "segregation_energy_eV": -0.2}}, {"form": "in place of Ti, 0.4 Å from the plane", "such_places_per_nm2": 2.74, "r²SCAN": {"site_without_the_guest": {"neighbours": "10 Si at a mean 2.65 Å and 4 Ti at a mean 3.20 Å", "Voronoi_volume_A3": 14.0}, "guest_to_neighbours_A": {"Si": [2.7, 2.72, 2.81, 2.86, 2.89, 2.93, 2.94, 2.98, 3.01, 3.03], "Ti": [2.96, 3.09, 3.09, 3.39]}, "guest_Voronoi_volume_A3": 17.0, "largest_move_of_the_host_A": 0.47, "guest_Bader_charge_e": 0.23, "segregation_energy_eV": -0.18}}, {"form": "in place of Ti, 1.3 Å from the plane", "such_places_per_nm2": 2.74, "r²SCAN": {"site_without_the_guest": {"neighbours": "9 Si at a mean 2.62 Å and 5 Ti at a mean 3.17 Å", "Voronoi_volume_A3": 14.0}, "guest_off_that_site_A": 0.31, "guest_to_neighbours_A": {"Si": [2.64, 2.67, 2.71, 2.84, 2.85, 2.86, 2.91, 2.95, 3.06], "Ti": [2.96, 3.0, 3.04, 3.04, 3.67]}, "guest_Voronoi_volume_A3": 16.3, "largest_move_of_the_host_A": 0.48, "guest_Bader_charge_e": 0.19, "segregation_energy_eV": -0.01}}, {"form": "in place of Ti, 2.6 Å from the plane", "such_places_per_nm2": 2.74, "r²SCAN": {"site_without_the_guest": {"neighbours": "10 Si at a mean 2.67 Å and 4 Ti at a mean 3.19 Å", "Voronoi_volume_A3": 14.1}, "guest_to_neighbours_A": {"Si": [2.68, 2.72, 2.74, 2.77, 2.86, 2.9, 2.91, 2.94, 2.97, 3.0], "Ti": [3.1, 3.12, 3.13, 3.23]}, "guest_Voronoi_volume_A3": 16.5, "largest_move_of_the_host_A": 0.32, "guest_Bader_charge_e": 0.28, "segregation_energy_eV": 0.25}}, {"form": "in place of Ti, 3.6 Å from the plane (the tightest site)", "such_places_per_nm2": 2.74, "r²SCAN": {"site_without_the_guest": {"neighbours": "10 Si at a mean 2.66 Å and 4 Ti at a mean 3.22 Å", "Voronoi_volume_A3": 13.9}, "guest_to_neighbours_A": {"Si": [2.7, 2.71, 2.76, 2.83, 2.85, 2.9, 2.92, 2.94, 2.98, 3.08], "Ti": [3.07, 3.09, 3.15, 3.36]}, "guest_Voronoi_volume_A3": 16.7, "largest_move_of_the_host_A": 0.39, "guest_Bader_charge_e": 0.28, "segregation_energy_eV": 0.57}}], "lowest_form": {"segregation_energy_eV": {"r²SCAN": -0.48, "PBEsol": -0.5, "RPBE": -0.49}, "agreement": "The methods agree on the sign. In r²SCAN, PBEsol and RPBE the boundary binds the guest. They span 0.02 eV, or 4% of the largest."}, "cohesion": {"method": "The cell is parted at the weakest cut that was found for the clean boundary (others may be as weak) by 13 Å of vacuum, with a dipole correction, and relaxed. The change in the work of separation is the guest's energy on the faces less that in its lowest form at the boundary (Rice and Wang's measure), so a positive one strengthens it and a negative one embrittles it. This is ideal brittle parting, with no plasticity, and it matters only as far as the guest gathers there. r²SCAN relaxed 2 of the potential's forms on the faces.", "lab_check": "Too few measurements could be compared to pass or fail our changes to cohesion in conducting compounds. r²SCAN had the right sign for 0 of 2 guests that mechanical tests find to strengthen NiAl's boundaries, or for 2 of 2 with the guest left where the cut finds it. No other compound was checked.", "doubts": ["Some of these results are doubtful; see the notes after them."], "with_the_guest_in_its_lowest_form_on_or_just_under_either_face": {"form": "in place of Ti, 0.2 Å beyond the outermost plane of a face that ends in Si and Ti", "r²SCAN": {"site_without_the_guest": {"neighbours": "7 Si at a mean 2.67 Å and 2 Ti at a mean 3.12 Å"}, "guest_off_that_site_A": 0.31, "guest_to_neighbours_A": {"Si": [2.77, 2.81, 2.81, 2.93, 3.01, 3.1, 3.13], "Ti": [3.16, 3.38]}, "largest_move_of_the_host_A": 0.48, "guest_Bader_charge_e": 0.24, "change_in_work_function_eV": 0.1, "segregation_energy_eV": -3.59}, "change_in_work_of_separation_eV_per_guest": {"r²SCAN": -3.11, "PBEsol": -2.97, "RPBE": -2.91}, "at_this_coverage": {"r²SCAN": {"J_m2": -0.68, "percent_of_the_clean_work": -22.1}}, "agreement": "The methods agree on the sign. In r²SCAN, PBEsol and RPBE it lowers the work of separation of the boundary. They span 0.20 eV, or 6% of the largest."}, "with_the_guest_left_where_that_cut_finds_it": {"form": "in place of Ti, in the outermost plane of a face that ends in Si and Ti", "r²SCAN": {"site_without_the_guest": {"neighbours": "8 Si at a mean 2.61 Å and 3 Ti at a mean 3.18 Å"}, "guest_off_that_site_A": 1.41, "guest_to_neighbours_A": {"Si": [2.77, 2.88, 2.89, 2.93, 3.01, 3.39], "Ti": [3.22, 3.32, 3.38]}, "largest_move_of_the_host_A": 1.52, "guest_Bader_charge_e": 0.26, "change_in_work_function_eV": 0.33, "segregation_energy_eV": -2.16}, "change_in_work_of_separation_eV_per_guest": {"r²SCAN": -1.68, "PBEsol": -1.32, "RPBE": -1.6}, "at_this_coverage": {"r²SCAN": {"J_m2": -0.37, "percent_of_the_clean_work": -11.9}}, "agreement": "The methods agree on the sign. In r²SCAN, PBEsol and RPBE it lowers the work of this parting, which isn't the easiest. They span 0.36 eV, or 21% of the largest."}, "notes_on_the_results": {"doubts": ["A form that counts on the faces moves three or more of the host's atoms by over 0.6 Å in this narrow cell, so its energy may depend on the coverage. "]}}, "structure": {"about": "The lowest form at the boundary, relaxed in r²SCAN, in Å, from the guest outwards. The boundary is normal to z.", "cell": [[6.264, 7.484, 0.0], [-3.506, 7.484, 0.0], [0.0, 0.0, 27.433]], "atoms": "Sn 0.00 0.00 0.00; Si 1.57 1.12 1.79; Si -1.09 0.80 2.33; Si -2.51 0.01 -1.07; Si 2.68 0.12 -0.78; Si -1.12 -2.47 -0.91; Si 0.36 -0.98 -2.67; Si 1.41 -2.41 -0.64; Si -0.92 2.78 -0.19; Ti -0.82 1.42 -2.46; Ti -2.18 -1.39 1.47; Si 0.27 -1.90 2.29; Ti 1.53 2.54 -0.75; Ti 2.69 -1.38 1.48; Si 1.62 1.07 -3.09; Si -3.38 1.12 1.51; Si 0.39 3.59 1.65; Ti -2.04 -1.47 -3.20; Si 1.53 -0.40 3.83; Si -0.99 -3.80 1.38; Ti 2.84 -1.43 -3.00; Ti -2.09 3.22 2.11; Ti 0.36 2.07 3.89; Si -3.55 -2.77 -0.15; Si 3.98 0.76 2.09; Ti -0.90 -0.81 4.41; Si 0.47 3.60 -2.97; Si -3.26 1.14 -3.22; Ti -4.72 -0.35 -0.07; Ti 2.85 3.22 2.09; Si 1.53 -3.70 -2.75; Ti 0.18 -4.86 -0.82; Si -0.82 -0.06 -4.89; Ti 4.07 1.43 -2.51; Si 0.37 4.97 -0.75; Si -0.94 -3.90 -3.04; Si -3.34 -0.40 3.82; Si -4.42 -0.91 -2.60; Si -2.10 1.69 4.50; Si -2.18 -2.95 3.86; Si 2.93 3.83 -2.56; Ti 0.35 -2.57 -4.81; Si 0.25 -3.28 4.38; Si 2.82 1.69 4.44; Si 1.63 -0.42 -5.33; Ti 0.47 2.06 -5.38; Si -1.97 2.44 -4.87; Si -2.24 -5.37 -0.03; Ti 3.99 -0.80 4.39; Si -0.81 4.55 3.90; Si 2.91 2.44 -4.78; Si 0.36 0.52 6.17; Si 1.64 4.22 4.37; Si 1.65 5.68 2.18; Si 4.06 -0.08 -4.84; Si -3.27 -0.43 -5.40; Si -2.09 -2.97 -5.45; Ti 1.53 -1.95 6.14; Ti -1.01 -5.41 3.84; Si -0.80 3.08 6.10; Si -2.07 0.18 6.67; Ti 1.76 4.93 -4.73; Si -0.68 4.56 -5.39; Si -0.91 -2.33 6.72; Si 2.81 0.18 6.65; Ti -3.35 -1.94 6.12; Si -0.81 -1.55 -7.07; Ti 1.65 2.67 6.68; Ti -1.98 0.93 -7.11; Ti 2.91 0.93 -7.07; Ti -0.92 -5.43 -5.41; Si 0.47 0.54 -7.69; Si -2.18 -4.41 6.08; Ti 1.64 -1.93 -7.64; Si 1.74 3.42 -7.10; Si 0.35 -4.07 -7.14; Si -0.70 3.08 -7.61; Ti 0.26 -4.81 6.70; Si 0.35 -0.95 8.39; Si 0.47 5.16 6.72; Ti -3.25 -1.94 -7.67; Ti -0.80 1.53 8.38; Si -4.43 0.53 -7.71; Si -2.09 -4.42 -7.64; Si 1.64 1.14 8.96; Si 0.58 5.94 -7.05; Si 1.55 -3.47 8.43; Ti -2.08 -1.33 9.00; Si -1.01 -6.96 6.16; Ti 4.08 1.53 8.37; Ti 2.80 -1.33 8.99; Si -3.25 1.14 8.97; Si -1.97 -0.59 -9.41; Si 0.50 3.66 8.90; Si 1.74 1.94 -9.33; Si -0.88 -3.83 8.91; Si 2.93 4.02 8.41; Si 2.91 -0.59 -9.39; Ti -0.82 -3.06 -9.38; Si 0.47 -0.93 -9.90; Si -3.15 1.94 -9.35; Ti -0.70 1.56 -9.91; Ti 0.56 4.43 -9.36; Si 1.63 -3.45 -9.94; Si 1.74 6.54 8.38; Si -0.79 -0.05 10.80; Si -4.42 -0.92 -9.90; Si -3.26 -3.46 -9.95; Ti 0.31 -2.51 10.75; Si -1.98 2.44 10.67; Si 1.62 -0.25 11.13; Si 2.91 2.44 10.67; Ti 0.48 2.12 11.21; Si 4.09 -0.05 10.80; Si -3.27 -0.25 11.13; Si -2.14 -2.99 11.01; Ti -2.09 -5.93 -9.92; Ti 1.73 0.42 -11.66; Si -0.76 4.50 11.01; Si -2.00 -2.07 -11.60; Ti 1.69 4.97 10.75; Si 0.58 2.88 -11.66; Ti -3.16 0.42 -11.67; Si 2.89 -2.07 -11.60; Si -0.72 0.00 -12.23; Ti -0.90 -5.36 11.21; Ti 0.45 -2.46 -12.27; Si -1.85 2.55 -12.16; Si -0.80 -4.60 -11.67; Si 3.03 2.55 -12.16; Si 4.16 0.00 -12.23; Si -0.71 -1.36 13.00; Ti -1.90 1.02 12.96; Ti 2.98 1.02 12.96; Ti 1.83 5.02 -12.27; Si 1.92 3.41 12.96; Si 0.54 -4.07 12.96; Si 1.78 -1.17 13.48; Si 0.52 1.45 13.68; Si -3.10 -1.17 13.48; Ti -0.56 3.93 13.51; Ti -1.94 -3.55 13.51; Si 0.67 6.12 13.00; Si -0.86 -6.03 13.68"}, "run_times": ["relaxations with the learned potential PET-MAD, which propose the guest's sites, 3 runs (96 to 144 atoms): 42 to 364 s each on 16 vCPUs (AMD EPYC, Intel Xeon).", "r²SCAN relaxation, 18 runs (96 to 144 atoms): 55 to 878 s each on 8 vCPUs (AMD EPYC, AMD EPYC 9755, Intel Xeon 6975P-C).", "r²SCAN single point, with a search for lower electronic states, in the DFT code, 4 runs (96 atoms): 248 to 332 s each on 8 vCPUs (AMD EPYC).", "PBEsol stresses of the perfect crystal, for its lattice, in the DFT code (6 atoms): 76 s on 16 vCPUs (AMD EPYC).", "PBEsol single point, with a search for lower electronic states, in the DFT code, 2 runs (96 atoms): 150 to 220 s each on 8 vCPUs (AMD EPYC).", "RPBE stresses of the perfect crystal, for its lattice, in the DFT code (6 atoms): 59 s on 16 vCPUs (AMD EPYC).", "RPBE single point, with a search for lower electronic states, in the DFT code, 2 runs (96 atoms): 133 to 164 s each on 8 vCPUs (AMD EPYC, Intel Xeon).", "r²SCAN single point, with a search for lower electronic states, in the DFT code, 2 runs (144 atoms): 28 to 53 s each on one H200.", "r²SCAN single point, with a search for lower electronic states, in the DFT code, 10 runs (144 to 384 atoms): 30 to 75 s each on one H100.", "PBEsol single point, with a search for lower electronic states, in the DFT code, 4 runs (144 atoms): 20 to 28 s each on one H100.", "PBEsol single point, with a search for lower electronic states, in the DFT code (144 atoms): 16 s on one H200.", "RPBE single point, with a search for lower electronic states, in the DFT code, 3 runs (144 atoms): 20 to 32 s each on one H100.", "RPBE single point, with a search for lower electronic states, in the DFT code, 2 runs (144 atoms): 17 to 21 s each on one H200.", "r²SCAN relaxation (384 atoms): 236 s on 16 vCPUs (AMD EPYC)."]}